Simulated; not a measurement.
{"material": "amorphous Sb₁₀Se₉₀", "family": "selector and phase-change alloys", "design": {"base": "Se", "second": "Sb", "second_percent": 10, "third": null, "third_percent": 0, "fourth": null, "fourth_percent": 0}, "nominal_atomic_percent": {"Sb": 10.0, "Se": 90.0}, "method": "One cell of this glass. A learned potential (a NEP) made a melt of about 100 atoms at 1400 K. The DFT code then cooled it on r²SCAN+rVV10's own forces, from 1200 to 300 K at 14 K/ps under 0.3 GPa, at Γ, with large-core PAW datasets, a cutoff of 300 eV, a smearing of 0.15 eV, steps of 10 fs and a loose convergence of the electrons. It then relaxed the atoms and the volume at 0 K, with its usual datasets. One cell's values scatter about the glass's. The load was chosen to bring six trial glasses near their measured densities when a learned potential cooled them. So fast a quench leaves more disorder than a real glass has, and the composition may really crystallise or unmix. The DFT code calculated the cells in r²SCAN+rVV10 at Γ, without spin. A cell counts as relaxed if no force is over 0.15 eV/Å. A learned potential proposes how the ions follow a strain or a field, and directions in which it slides are pinned. That can leave one cell's modulus a fifth too high. The moduli are Voigt's averages, an upper bound. Neighbours are counted within 0.4 Å of the sum of their covalent radii but not across four-membered rings, and their means are over the atoms. The mean bond length averages each kind of bond's median. The formation energy is from the elements' crystals, in the same build and at the same cutoff but on their own k-meshes, with no correction. The electrons' responses are plain r²SCAN's. ε∞ and the Born charges are by perturbation theory, on a shifted 2×2×2 mesh. The spectrum is the DFT code's, of independent electrons on a 2×2×2 mesh, with the empty bands raised by HSE06's shift. Tauc's line is fitted where α is 100,000 to 400,000 per cm. The index is at 1550 nm, from that spectrum alone. The index leaves out the defects' absorption, below the Tauc gap or under 0.25 eV in r²SCAN. From that cut up to the foot of the range of Tauc's fit, or to 0.2 eV above the cut if that is higher, ε₂ is capped by a curve of Tauc's form, (1 − cut/E)², which is scaled to meet the spectrum there, so that ε₂ falls to zero with no step. That shape is a choice. The cut, and the share of ε₂ that the cap keeps, are the whole glass's. A nearly gapless cell's index can be a fifth from the others'. In plain r²SCAN this cell's gap is 1.42 eV at Γ, but 1.33 eV on the spectrum's mesh, so a gap at Γ overstates its band gap.", "check_against_measurements": "None of these values has been checked against measurements.", "atoms_in_the_cell": {"Sb": 10, "Se": 90}, "density_g_per_cm3": 4.381, "youngs_modulus_gpa": null, "mean_coordination": 2.12, "mean_bond_length_angstrom": 2.429, "formation_energy_ev_per_atom": 0.01, "static_dielectric_constant": 9.235, "refractive_index": 2.651, "tauc_gap_ev": null, "bulk_modulus_gpa": null, "shear_modulus_gpa": null, "electronic_dielectric_constant": 7.251, "hse06_gap_between_levels_at_gamma_ev": 1.952, "failures": [], "structure_relaxed_by_dft": {"cubic_cell_side_angstrom": 14.668, "positions_angstrom": {"Sb": [[10.726, 13.933, 11.131], [10.233, 10.138, 7.674], [5.365, 14.539, 3.822], [7.245, 11.73, 10.922], [13.606, 2.983, 1.465], [13.159, 7.96, 8.467], [3.806, 11.17, 3.768], [0.75, 9.279, 5.689], [3.311, 13.335, 11.742], [2.136, 5.763, 6.654]], "Se": [[4.748, 9.21, 1.425], [7.853, 11.974, 4.525], [2.78, 7.306, 10.475], [7.961, 9.548, 9.52], [12.561, 2.398, 4.996], [0.75, 9.272, 8.292], [12.858, 14.59, 14.145], [5.722, 14.109, 12.58], [6.722, 9.79, 7.477], [9.91, 12.548, 3.485], [0.088, 5.049, 9.52], [4.613, 7.597, 9.051], [0.09, 6.74, 5.422], [12.575, 6.44, 2.348], [0.908, 4.411, 13.16], [11.216, 6.947, 4.211], [9.512, 7.643, 6.937], [14.065, 0.424, 1.406], [1.229, 4.018, 0.781], [9.94, 6.132, 8.674], [8.569, 0.626, 10.749], [11.527, 4.673, 7.535], [3.134, 0.8, 8.776], [3.378, 9.352, 5.546], [10.201, 10.117, 0.725], [7.228, 6.815, 11.541], [9.996, 4.672, 0.296], [13.514, 11.19, 13.895], [1.121, 3.334, 7.028], [6.859, 10.155, 1.572], [9.72, 4.1, 11.63], [3.487, 11.264, 8.371], [11.234, 3.449, 13.388], [1.746, 8.03, 0.684], [12.838, 3.704, 9.177], [5.28, 6.839, 1.348], [5.594, 2.329, 14.459], [3.496, 13.636, 0.634], [13.197, 12.459, 8.725], [12.472, 0.008, 4.93], [8.14, 14.625, 6.385], [5.631, 11.845, 7.56], [14.528, 3.018, 3.888], [3.075, 5.359, 4.28], [6.42, 10.217, 12.909], [14.477, 14.195, 12.477], [0.044, 1.441, 11.165], [9.339, 3.872, 3.407], [11.129, 6.727, 0.516], [6.837, 4.288, 9.178], [3.82, 1.755, 2.894], [5.336, 3.284, 1.944], [14.521, 7.624, 14.06], [9.561, 11.871, 12.118], [2.643, 11.987, 13.843], [11.662, 9.638, 9.757], [9.753, 2.514, 9.942], [8.469, 3.644, 5.721], [12.365, 10.204, 5.981], [7.929, 1.885, 14.4], [12.519, 10.231, 1.079], [8.193, 0.662, 1.717], [5.38, 0.913, 9.444], [11.139, 9.32, 4.177], [0.79, 9.06, 2.598], [1.472, 11.292, 2.582], [7.536, 9.753, 3.813], [5.182, 4.462, 4.808], [9.547, 12.356, 1.175], [14.527, 14.247, 7.996], [9.625, 1.93, 6.643], [10.009, 1.764, 2.824], [5.74, 13.228, 0.107], [3.691, 7.356, 12.653], [2.861, 1.812, 6.648], [3.228, 13.504, 4.855], [14.555, 13.993, 5.648], [7.193, 6.642, 2.591], [6.568, 6.362, 4.888], [6.656, 5.096, 12.985], [6.077, 0.975, 6.083], [13.786, 6.837, 10.741], [4.215, 5.176, 13.189], [3.798, 11.019, 10.681], [8.052, 8.536, 12.932], [14.277, 9.342, 12.517], [1.893, 2.622, 11.991], [10.994, 13.36, 8.597], [5.769, 2.871, 10.72], [5.119, 5.506, 8.083]]}}, "notes_on_the_results": {"why_null": "Values of tauc_gap_ev that aren't known to be sound are left out. Values of youngs_modulus_gpa, bulk_modulus_gpa and shear_modulus_gpa that aren't known to be sound are left out."}, "run_times": ["melt and quench on a learned NEP in LAMMPS, and an anneal on PET-MAD-S 1.6, of which only 4 hot melts are used here, 6 runs (100 atoms): 789 to 1,122 s each on 4 vCPUs (AMD EPYC).", "r²SCAN+rVV10 dynamics in the DFT code, for one of a quench's four stages, 16 runs (100 atoms): 2,061 to 9,216 s each on 16 vCPUs (AMD EPYC, Intel Xeon).", "r²SCAN+rVV10 relaxation, 4 runs (100 atoms): 189 to 287 s each on 8 vCPUs (AMD EPYC).", "r²SCAN+rVV10 elastic constants in the DFT code, with the ions' moves proposed by the learned potential PET-MAD-S 1.6, 4 runs (100 atoms): 233 to 407 s each on 16 vCPUs (Intel Xeon).", "r²SCAN optical spectrum and HSE06 levels in the DFT code, 4 runs (100 atoms): 127 to 459 s each on 16 vCPUs (AMD EPYC, Intel Xeon).", "r²SCAN response to a field in the DFT code, 4 runs (100 atoms): 600 to 1,947 s each on 16 vCPUs (AMD EPYC, Intel Xeon).", "r²SCAN+rVV10 force constants in the DFT code, along moves proposed by the learned potential PET-MAD-S 1.6, 4 runs (100 atoms): 145 to 215 s each on 16 vCPUs (AMD EPYC, Intel Xeon)."]}